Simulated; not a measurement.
{"formula": "BaAg2SiTe2Se2", "space_group": "C2", "property": "Seebeck coefficient against doping and temperature", "of": {"carriers": "electrons"}, "method": {"name": "Boltzmann equation at a constant relaxation time, on r²SCAN's bands with spin–orbit coupling and without rVV10", "program": "The DFT code and BoltzTraP2 26.3.1", "known_error": "In our tests on 18 doped crystals with gaps under 1 eV in r²SCAN, it missed 76 measured coefficients by 24 μV/K in the median, and nine in ten by under 100."}, "notes": ["BoltzTraP2 interpolated the bands from 167 k-points that symmetry leaves distinct, and misses further points near the edges by about 1 meV.", "The undoped values hang on the gap, and the coefficient above all on the assumption that electrons and holes have the same relaxation time. At 300 K they hold only for a perfect crystal, since a real one's defects can outnumber so few carriers.", "Each mass is that of one parabolic band with as many electrons and the same conductivity or Seebeck coefficient. Those are of the electrons alone, and count the undoped crystal's own among them.", "The values without an axis are for grains of all orientations side by side. In so low a symmetry the axes are the conductivity's principal ones, which are found anew at each doping and temperature.", "While one sign of carrier conducts, the coefficient depends on how the relaxation time changes with energy, and not on its length. The second set of values has scattering in proportion to the density of states, which in doped crystals missed measurements by more, nearly always falling short, and sometimes had the wrong sign.", "Doping only moves the Fermi level in the static crystal's bands, which is crude at 10²¹ per cm³. Phonon drag and polarons are left out, and whether the crystal can be so doped or so heated isn't calculated.", "The remaining notes are on the crystal's structure and ground state.", "r²SCAN+rVV10 puts Cu's and Ag's filled d levels too high, so such a compound's gap is typically 0.6 to 1.1 eV too narrow, and can close."], "caution": "Some of these results are doubtful; see the notes after them.", "values": {"net_doping_per_cm3": [1e+18, 1e+19, 1e+20, 1e+21], "seebeck_coefficient_microvolt_per_K": {"300 K": [-389, -199, -61, null], "600 K": [-457, -285, -117, -65], "900 K": [-116, -326, -170, -84]}, "seebeck_coefficient_with_scattering_by_density_of_states_microvolt_per_K": {"300 K": [-340, -156, -34, null], "600 K": [-401, -233, -68, 38], "900 K": [-45, -257, -99, 30]}, "seebeck_coefficient_by_axis_microvolt_per_K": {"best conducting": {"300 K": [-388, -198, -60, null], "600 K": [-464, -282, -113, -75], "900 K": [-35, -327, -160, -97]}, "second": {"300 K": [-391, -202, -65, null], "600 K": [-452, -290, -125, -53], "900 K": [-237, -329, -184, -71]}, "third": {"300 K": [-388, -199, -59, null], "600 K": [-453, -282, -113, -60], "900 K": [-90, -320, -167, -78]}}, "conductivity_over_relaxation_time_1e18_per_ohm_m_s": {"300 K": [0.062, 0.62, 5.7, null], "600 K": [0.061, 0.59, 5.4, 34], "900 K": [0.16, 0.56, 5.0, 31]}, "conductivity_over_relaxation_time_by_axis_1e18_per_ohm_m_s": {"best conducting": {"300 K": [0.076, 0.75, 6.7, null], "600 K": [0.072, 0.7, 6.4, 46], "900 K": [0.2, 0.65, 5.7, 41]}, "second": {"300 K": [0.062, 0.61, 5.9, null], "600 K": [0.062, 0.6, 5.7, 31], "900 K": [0.16, 0.59, 5.5, 29]}, "third": {"300 K": [0.05, 0.5, 4.5, null], "600 K": [0.049, 0.47, 4.2, 25], "900 K": [0.13, 0.44, 3.8, 22]}}, "undoped_seebeck_coefficient_microvolt_per_K": {"300 K": 92, "600 K": 52, "900 K": 42}, "undoped_seebeck_coefficient_with_scattering_by_density_of_states_microvolt_per_K": {"300 K": 195, "600 K": 109, "900 K": 89}, "undoped_seebeck_coefficient_by_axis_microvolt_per_K": {"best conducting": {"300 K": 308, "600 K": 172, "900 K": 124}, "second": {"300 K": -244, "600 K": -146, "900 K": -105}, "third": {"300 K": 131, "600 K": 80, "900 K": 67}}, "undoped_conductivity_over_relaxation_time_1e18_per_ohm_m_s": {"300 K": 3.5e-05, "600 K": 0.016, "900 K": 0.16}, "undoped_conductivity_over_relaxation_time_by_axis_1e18_per_ohm_m_s": {"best conducting": {"300 K": 4.4e-05, "600 K": 0.02, "900 K": 0.2}, "second": {"300 K": 3.1e-05, "600 K": 0.014, "900 K": 0.14}, "third": {"300 K": 2.9e-05, "600 K": 0.013, "900 K": 0.13}}, "undoped_carriers_of_each_sign_per_cm3": {"300 K": 250000000000000.0, "600 K": 1.2e+17, "900 K": 1.3e+18}, "fermi_level_above_the_conduction_band_bottom_eV": {"300 K": [-0.05, 0.02, 0.16, null], "600 K": [-0.16, -0.03, 0.15, 0.49], "900 K": [-0.24, -0.11, 0.11, 0.46]}, "conductivity_mass_in_electron_masses": {"300 K": [0.45, 0.45, 0.49, null], "600 K": [0.48, 0.48, 0.52, 0.82], "900 K": [0.52, 0.52, 0.56, 0.92]}, "seebeck_mass_in_electron_masses": {"300 K": [0.44, 0.44, 0.45, null], "600 K": [0.45, 0.45, 0.47, 1.1], "900 K": [0.49, 0.49, 0.53, 0.99]}, "highest_power_factor_over_relaxation_time_1e10_W_per_m_K2_s": {"300 K": 4.6, "600 K": 14, "900 K": 22}, "doping_at_that_power_factor_per_cm3": {"300 K": 9e+20, "600 K": 1e+21, "900 K": 9e+20}, "seebeck_coefficient_at_that_power_factor_microvolt_per_K": {"300 K": -37, "600 K": -65, "900 K": -87}, "with_a_coefficient_of_at_least_100_microvolt_per_K": {"highest_power_factor_over_relaxation_time_1e10_W_per_m_K2_s": {"300 K": 2.7, "600 K": 7.5, "900 K": 20}, "doping_at_that_power_factor_per_cm3": {"300 K": 2e+19, "600 K": 8e+19, "900 K": 5e+20}, "seebeck_coefficient_at_that_power_factor_microvolt_per_K": {"300 K": -136, "600 K": -131, "900 K": -100}}, "gap_of_these_bands_eV": 0.53}, "structure": {"cell": {"a": 10.027, "b": 8.425, "c": 7.299, "beta": 132.49}, "sites": [["Ag", "2a", 0, 0, 0], ["Ag", "2a", 0, 0.3561, 0], ["Ba", "2b", 0, 0.6536, 0.5], ["Si", "2b", 0, 0.1374, 0.5], ["Te", "4c", 0.2028, 0.3061, 0.8869], ["Se", "4c", 0.1829, -0.0114, 0.4885]], "relaxed_in": "r²SCAN+rVV10", "starting_structure": "a calculated one from the Open Quantum Materials Database"}, "ground_state": {"method": "r²SCAN+rVV10", "program": "dft", "energy_above_hull_meV_per_atom": 39, "magnetic_order": "none"}, "notes_on_the_results": {"notes": ["The undoped crystal's own electrons and holes change the coefficient by 10 μV/K or more up to 10¹⁸ per cm³ at 600 K and up to 10¹⁹ at 900 K, and the second set's often at heavier doping and lower temperature too. Those values hang on the gap, and on giving electrons and holes the same relaxation time. r²SCAN usually makes a gap too narrow. HSE06 gives these bands a gap of 0.93 eV.", "The bands have a gap of 0.53 eV, against a gap of 0.52 eV without spin–orbit coupling.", "Within 0.3 eV of their bottom, the conduction bands have minima at the zone-boundary point k = (0, 1, 0) (one valley). Here k is in the reciprocal axes of the conventional cell. Valleys with a barrier of under 15 meV between them count as one.", "A null Seebeck coefficient at one doping is where the Fermi level would lie over 0.5 eV beyond the gap, which wasn't calculated.", "The highest power factor is sought among the dopings of 10¹⁷ to 10²¹ per cm³ that give the coefficient the carriers' own sign, and leave the Fermi level within 0.5 eV of the gap. At 300 and 600 K it is still rising at one of those limits. At 300, 600 and 900 K its coefficient is under 100 μV/K in size, so the carriers' own conduction of heat would leave a poor thermoelectric."]}, "run_times": {"this_property": ["r²SCAN single point, 2 runs (8 atoms): 11 s (45 k-points) and 25 s (180 k-points) on 4 vCPUs (AMD EPYC).", "r²SCAN single point with band energies (8 atoms, 105 k-points, bands at 150 k-points): 19 s on 16 vCPUs (AMD EPYC).", "r²SCAN single point with band energies (8 atoms, 105 k-points, bands at 5 k-points): 15 s on 4 vCPUs (AMD EPYC).", "r²SCAN+SOC single point with band energies, 3 runs (8 atoms, 100 k-points): from 41 s (bands at 55 k-points) to 87 s (bands at 67 k-points) on 16 vCPUs (Intel Xeon), summing to 3.1 min.", "BoltzTraP2, band interpolation and Boltzmann transport (8 atoms, 6 bands, 167 irreducible k-points): 4 s on 4 vCPUs (Intel Xeon).", "BoltzTraP2, band interpolation and search for valleys (8 atoms, 6 bands, 167 irreducible k-points): 2 s on 4 vCPUs (Intel Xeon).", "Together these used 59 vCPU-minutes."]}}